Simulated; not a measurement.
{"formula": "CeRhIn5", "space_group": "P4/mmm", "property": "the elastic constants, and the bulk, shear and Young's moduli, in a hybrid", "method": {"name": "small strains in a hybrid, starting from the crystal as relaxed in B3LYP", "program": "dft", "run_in": "B3LYP", "as_run": ["There are no reliable elastic constants in B3LYP. A cell's moments in r²SCAN differ between the two k-meshes, so it can't correct for the coarse k-mesh."], "in_general": "The crystal is strained slightly along each independent direction, in the hybrid that relaxed it and its own magnetic order. Each cell's atoms are relaxed on a coarse k-mesh, and r²SCAN's change of stress on a fine one corrects for that, except in a magnetic or correlated insulator, or where a strain nearly closes r²SCAN's gap. The moduli are Hill's means at 0 K. The DFT code relaxes the crystal and each strained cell's atoms, and gives the stresses. Our own scripts combine them and fit the constants."}, "caution": "Some of these results are doubtful; see the notes after them.", "structure": {"cell": {"a": 4.768, "c": 7.715}, "sites": [["Ce", "1a", 0, 0, 0], ["Rh", "1b", 0, 0, 0.5], ["In", "1c", 0.5, 0.5, 0], ["In", "4i", 0, 0.5, 0.3059]], "relaxed_in": "B3LYP", "starting_structure": "a calculated one from the Materials Project"}, "values": {"bulk_modulus_in_GPa": null, "shear_modulus_in_GPa": null, "Young's_modulus_in_GPa": null}, "notes_on_the_results": {"notes": ["There are no reliable elastic constants in B3LYP. A cell's moments in r²SCAN differ between the two k-meshes, so it can't correct for the coarse k-mesh.", "A linear fit to the stresses all the same gives, in GPa, C₁₁ = 114, C₁₂ = 31.7, C₁₃ = 39.1, C₃₃ = 111, C₄₄ = 28.4, C₆₆ = 35.3 (atoms relaxed under strains of about 2%, x along a and y in the plane of a and b, averaged over magnetic domains). Hill's mean of those gives a bulk modulus of 61.9 GPa and a shear modulus of 33.3 GPa. These numbers may be far off, and don't count as results."]}, "run_times": {"this_calculation": ["r²SCAN relaxation in a fixed cell for the elastic constants, 7 runs (7 atoms, 1,764 k-points, spin-polarised): from 7.7 min (3 steps) to 15 min (5 steps) on 16 vCPUs, summing to 80 min.", "r²SCAN relaxation in a fixed cell for the elastic constants, with its SCF unconverged (7 atoms, 1,764 k-points, spin-polarised): 13 min on 16 vCPUs (Intel Xeon).", "B3LYP relaxation in a fixed cell for the elastic constants, 7 runs (7 atoms, 64 k-points, spin-polarised): from 4.6 min to 16 min (both of those: 3 steps) on 16 vCPUs, summing to 61 min.", "r²SCAN single point for the elastic constants, 13 runs (7 atoms, spin-polarised): from 80 s to 4.3 min (both of those: 64 k-points) on 4 vCPUs (AMD EPYC), summing to 33 min.", "r²SCAN single point for the elastic constants, 7 runs (7 atoms, 1,764 k-points, spin-polarised): 2.4 to 10 min each on 16 vCPUs, summing to 41 min.", "B3LYP single point for the elastic constants, 6 runs (7 atoms, 108 k-points, spin-polarised): 4.3 to 11 min each on 16 vCPUs, summing to 40 min.", "Together these used 65 vCPU-hours."]}}